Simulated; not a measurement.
{"formula": "TeO2", "space_group": "P4_12_12", "property": "a dopant's or impurity's charge states, levels and formation energy", "of": {"defect": "Ce on Te's site"}, "series": ["Guests on Te's site in TeO2 (P4_12_12)", "Ce on Te's site in different crystals"], "results": {"r²SCAN": {"method": {"name": "r²SCAN supercell at one k-point, searched from several starting structures in PBEsol, corrected for its size, and set against HSE06's band edges", "program": "VASP 6.6.1 for the supercells and the alignment of the band edges, and our DFT code for the host's permittivities, gap in HSE06 and competing phases, with our own scripts for the search, the relaxations and the size correction", "known_error": "Levels of a 4f shell weren't checked against measurement. In r²SCAN, Eu's lay 1.1 and 2.9 eV nearer the valence band, in two crystals, than an empirical model of spectra puts them. Formation energies were checked only for 8 interstitial 3d metals in Si, and were 0.43 eV (16%) from measured ones on average, and mostly too low.", "formation_energies": "They are VASP's, and aren't shifted to our DFT code's, since no repeat in that code gave one. Only one of the host's elements is set by our DFT code's formation energy of the host. VASP's PAW files here are lighter, and on 247 binary compounds such files' formation energies differed from our DFT code's by 2% on average, but by up to 0.6 eV an ion in oxides."}, "values": {"stable_charges": null, "transition_levels": null, "formation_energy_with_fermi_level_at_valence_band_top_eV": null, "formation_energy_with_fermi_level_in_mid_gap_eV": null}}, "HSE06": {"method": {"name": "HSE06 supercell at one k-point, with the atoms relaxed from where r²SCAN left them after a search in PBEsol, and also from where the other hybrid did, and corrected for its size", "program": "Our DFT code, after the semilocal runs in VASP 6.6.1, with our own scripts for the search, the relaxations and the size correction", "known_error": "Levels of a 4f shell weren't checked against measurement. In r²SCAN, Eu's lay 1.1 and 2.9 eV nearer the valence band, in two crystals, than an empirical model of spectra puts them."}, "values": {"stable_charges": null, "transition_levels": null}}, "DD-RSH-CAM": {"method": {"name": "DD-RSH-CAM supercell at one k-point, with the atoms relaxed from where r²SCAN left them after a search in PBEsol, and corrected for its size", "program": "Our DFT code, after the semilocal runs in VASP 6.6.1, with our own scripts for the search, the relaxations and the size correction", "known_error": "Levels of a 4f shell weren't checked against measurement. In r²SCAN, Eu's lay 1.1 and 2.9 eV nearer the valence band, in two crystals, than an empirical model of spectra puts them."}, "values": {"stable_charges": null, "transition_levels": null}}}, "agreement": "No functional gave this defect settled charges or levels, so there are none to compare.", "explaining_quantities": {"about": "These are for the first supercell, and the charges that came out stable, except those whose energy is only an estimate. Each functional relaxes from the last one's structure, and stops once it's predicted to gain under 8 meV more (16 in r²SCAN, after its first step), so distances may be a few hundredths of an Å off its own minimum, or still the last one's. One k-point can split bonds that should be equal, by as much as 6% for a soft centre in a narrow gap, and so a splitting of that size doesn't show a real distortion. A guest's move off its site may be false too. Orbitals are Kohn–Sham ones at the supercell's one k-point, which misses the band edges, and count from that functional's own valence-band top with no correction for the cell's charge, so they aren't transition levels. The nearest atoms needn't all be bonded.", "host_band_edges_on_r²SCAN's_structure_with_the_mean_potentials_aligned": {"r²SCAN": {"valence_band_top_eV": 0.0, "conduction_band_bottom_eV": 3.41}, "HSE06": {"valence_band_top_eV": -0.56, "conduction_band_bottom_eV": 3.61}}, "r²SCAN": {"moments_and_shares": "within VASP's atomic spheres", "nearest_atoms_of_the_replaced_atom_Å": {"O": [1.88, 1.88, 2.12, 2.12]}, "by_charge": {"+3": {"is_settled": false, "nearest_atoms_Å": {"O": [2.18, 2.18, 2.35, 2.35, 2.43, 2.43, 2.6, 2.61]}, "guest_off_its_site_Å": 0.92, "largest_move_of_a_host_atom_Å": 0.86, "the_cell's_moment_μB": 1, "moment_on_the_guest_μB": -0.06, "highest_filled_orbital": {"eV": 0.13, "percent_on_the_guest": 1}, "lowest_empty_orbital": {"eV": 1.35, "percent_on_the_guest": 50}}, "0": {"is_settled": false, "nearest_atoms_Å": {"O": [2.13, 2.13, 2.23, 2.23, 2.62, 2.62]}, "guest_off_its_site_Å": 0.3, "largest_move_of_a_host_atom_Å": 0.2, "the_cell's_moment_μB": 0, "highest_filled_orbital": {"eV": -0.08, "percent_on_the_guest": 4}, "lowest_empty_orbital": {"eV": 1.47, "percent_on_the_guest": 99}}, "-1": {"is_settled": false, "nearest_atoms_Å": {"O": [2.3, 2.31, 2.34, 2.34, 2.64, 2.64]}, "guest_off_its_site_Å": 0.48, "largest_move_of_a_host_atom_Å": 0.25, "the_cell's_moment_μB": 1, "moment_on_the_guest_μB": 0.96, "highest_filled_orbital": {"eV": 2.84, "percent_on_the_guest": 99}, "lowest_empty_orbital": {"eV": 3.47, "percent_on_the_guest": 4}}}}, "HSE06": {"moments_and_shares": "Hirshfeld's and Voronoi's, in our DFT code", "nearest_atoms_of_the_replaced_atom_Å": {"O": [1.87, 1.87, 2.11, 2.11]}, "by_charge": {"+3": {"is_settled": false, "nearest_atoms_Å": {"O": [2.16, 2.16, 2.33, 2.33, 2.38, 2.38, 2.59, 2.59]}, "guest_off_its_site_Å": 0.93, "largest_move_of_a_host_atom_Å": 0.85, "the_cell's_moment_μB": 1, "moment_on_the_guest_μB": -0.01, "highest_filled_orbital": {"eV": 0.11, "percent_on_the_guest": 1}, "lowest_empty_orbital": {"eV": 2.71, "percent_on_the_guest": 39}}, "0": {"is_settled": false, "nearest_atoms_Å": {"O": [2.1, 2.1, 2.2, 2.2, 2.62, 2.62]}, "guest_off_its_site_Å": 0.28, "largest_move_of_a_host_atom_Å": 0.22, "the_cell's_moment_μB": 0, "highest_filled_orbital": {"eV": -0.13, "percent_on_the_guest": 2}, "lowest_empty_orbital": {"eV": 3.01, "percent_on_the_guest": 96}}, "-1": {"is_settled": false, "nearest_atoms_Å": {"O": [2.29, 2.3, 2.33, 2.33, 2.64, 2.65]}, "guest_off_its_site_Å": 0.49, "largest_move_of_a_host_atom_Å": 0.25, "the_cell's_moment_μB": 1, "moment_on_the_guest_μB": 1.0, "highest_filled_orbital": {"eV": 1.52, "percent_on_the_guest": 97}, "lowest_empty_orbital": {"eV": 4.32, "percent_on_the_guest": 1}}, "-3": {"is_settled": false, "nearest_atoms_Å": {"O": [2.32, 2.32, 2.34, 2.36, 2.53, 2.56, 2.85, 2.89]}, "guest_off_its_site_Å": 0.51, "largest_move_of_a_host_atom_Å": 0.27, "the_cell's_moment_μB": 1, "moment_on_the_guest_μB": 1.0, "highest_filled_orbital": {"eV": 2.91, "percent_on_the_guest": 0}, "lowest_empty_orbital": {"eV": 4.08, "percent_on_the_guest": 0}}}}}, "structure": {"host": {"relaxed_in": "r²SCAN", "relaxed_by": "our DFT code", "cell": {"a": 4.844, "c": 7.703}, "sites": [["Te", "4a", 0.0299, 0.0299, 0], ["O", "8b", 0.1388, 0.2619, 0.1841]], "starting_structure": "a measured one from the Crystallography Open Database"}, "defect_in_r²SCAN": {"supercell_vectors_Å": [[-9.689, 0.0, 0.0], [0.0, -9.689, 0.0], [-4.844, -4.844, 7.703]], "the_16_nearest_atoms_from_the_guest_by_charge_Å": {"+3, not settled": [["O", -0.77, 1.94, -0.63], ["O", 1.94, -0.76, 0.63], ["O", -0.1, -0.55, -2.29], ["O", -0.55, -0.1, 2.29], ["O", 1.82, 1.49, -0.61], ["O", 1.48, 1.83, 0.62], ["O", -0.66, -2.47, -0.49], ["O", -2.47, -0.66, 0.49], ["Te", -2.16, -1.9, 1.92], ["Te", -1.9, -2.16, -1.92], ["O", 1.16, -3.14, 1.51], ["O", -3.15, 1.16, -1.51], ["Te", 0.41, 0.48, -3.78], ["Te", 0.48, 0.41, 3.78], ["Te", 2.77, -1.81, 1.97], ["Te", -1.81, 2.77, -1.97]], "0, not settled": [["O", 1.29, 0.81, -1.5], ["O", 0.81, 1.29, 1.5], ["O", -1.23, 1.78, -0.53], ["O", 1.78, -1.23, 0.53], ["O", -0.63, -1.05, -2.31], ["O", -1.05, -0.63, 2.31], ["O", -1.02, -2.9, -0.48], ["O", -2.9, -1.02, 0.48], ["Te", -0.11, 0.0, -3.83], ["Te", -0.01, -0.1, 3.83], ["Te", -2.49, -2.23, 1.89], ["Te", -2.23, -2.49, -1.89], ["Te", 2.39, -2.28, 1.95], ["Te", -2.28, 2.4, -1.95], ["Te", 2.54, 2.25, -1.95], ["Te", 2.25, 2.54, 1.95]], "-1, not settled": [["O", 1.42, 0.88, -1.59], ["O", 0.87, 1.41, 1.61], ["O", 1.99, -1.13, 0.5], ["O", -1.13, 1.99, -0.5], ["O", -0.55, -0.98, -2.39], ["O", -0.98, -0.54, 2.39], ["O", -0.91, -2.76, -0.51], ["O", -2.77, -0.91, 0.51], ["Te", -2.13, -2.37, -1.92], ["Te", -2.37, -2.12, 1.92], ["O", -3.45, 0.9, -1.44], ["Te", 2.54, -2.16, 1.93], ["Te", -2.16, 2.54, -1.93], ["O", 0.9, -3.46, 1.45], ["Te", 0.0, 0.12, -3.86], ["Te", 0.12, 0.0, 3.86]]}}}, "notes": {"on all the methods": ["Charges from +4 to −4 were calculated, in a supercell of 48 atoms whose images lie 9.7 Å apart. There, at one mean-value k-point, away from Γ, VASP relaxed 34 defect structures with PBEsol, and then, with r²SCAN, the best at each charge that the defect held. A relaxation stops, often at its first step in the second functional, once it is predicted to gain under 4 meV more in the first or 8 meV in the second (16 after its first step), and that gain is counted. One that runs out of steps may have up to 50 meV left. The size correction (after Kumagai and Oba) uses a static permittivity of 19 to 24 by axis.", "An electron that might trap itself beside it wasn't sought.", "Every value leaves out spin–orbit coupling, which in r²SCAN narrows the host's gap by 0.09 eV (3%).", "The host was relaxed with its symmetry kept. On a coarser k-mesh that both codes took, VASP's gap with the supercell's PAW files differs from our DFT code's in HSE06 by +0.014 eV (+0.3%), and in DD-RSH-CAM by −0.061 eV (−1.2%). The conduction-band bottom is set by our DFT code's gap, so depths below it from VASP's cells would change by as much against VASP's own.", "DD-RSH-CAM's share of exact exchange comes from the electronic permittivity in r²SCAN, and wasn't made self-consistent. Fitted to the screening in the random-phase approximation on r²SCAN's bands, its inverse range is 1.34 Å⁻¹.", "The search can miss a lower structure. In the quickest 59 settled defects of a random sample, twelve further random starting structures at each charge that they held lowered the least energy at some Fermi level by over 0.1 eV in 8, in r²SCAN's first supercell, and by up to 1.3 eV (26% of that gap). This record's search had no such random structures.", "To scale any error here, 0.1 eV is 2.4% of this crystal's gap in HSE06. The tests and other runs of ours that the methods' notes cite mostly used earlier builds of the programs."], "on r²SCAN": ["The band edges are HSE06's, by our DFT code, 4.2 eV apart, with the top placed by VASP. Aligned by the mean electrostatic potential, HSE06's valence-band top lies 0.56 eV below r²SCAN's, and its conduction-band bottom 0.20 eV above r²SCAN's, whose gap is 3.41 eV with the supercell's settings. Unless it is said below, a deep level stays put while those edges move, so its depth changes by that edge's shift.", "The defect's levels aren't settled, since at a charge of +4 a rearrangement reached the far half of the cell. Started from the same rearrangement, the perfect supercell gains nothing that matters in PBEsol, so the rearrangement is the defect's own, and reaches too far for this cell.", "The study goes on without counting those runs of the defect, so none of the numbers below is settled. As the Fermi level rises through the gap, the defect's charge goes from +3 to 0, then −1. (+3/0) isn't settled: at a charge of +1, its electron might trap itself in so polar a crystal, and no distortion that would trap it was calculated. The charge of 0 may not be stable at all, since the state at a charge of +1 may lie lower. (0/−1) lies 2.42 eV above the valence-band top and 1.74 eV below the conduction-band bottom.", "At a charge of 0, it has 4 O at 2.13 to 2.23 Å, where Te had 4 O at 1.88 to 2.13 Å, and lies 0.3 Å off the site. At a charge of −1, with one unpaired electron and 96% of the atoms' spin on one Ce, it has 6 O at 2.30 to 2.64 Å, where Te had 4 O at 1.88 to 2.13 Å, and lies 0.5 Å off the site. At a charge of +3, with one unpaired electron and 88% of the atoms' spin on two O, it has 8 O at 2.18 to 2.61 Å, where Te had 4 O at 1.88 to 2.13 Å, and lies 0.9 Å off the site, and 2 O atoms have moved 0.9 Å off their sites, and two O have formed a bond of 1.31 Å.", "Formation energy, not settled: 0.83 eV with the Fermi level in mid-gap (−1.63 eV at the valence-band top and −0.91 eV at the conduction-band bottom), under the conditions of growth that favour the defect most, with chemical potentials, counted from the elements at 0 K, of −8.99 eV for Ce and −0.97 eV for Te, in equilibrium with solid Ce(TeO₃)₂ from the Materials Project. Where the energy is below zero, the defect would form until it had moved the Fermi level.", "At a charge of −1 the defect can capture a hole from the valence-band top, which frees 2.42 eV. Its luminescence isn't settled, since its levels aren't, so these numbers are only for information. The atoms then move, by 2.9 amu^½ Å in mass-weighted distance, and give 0.82 eV to phonons, so the emission peaks at 1.60 eV. Of that relaxation, 0.30 eV is the correction for the cell's size, mostly for the ions' polarisation beyond it. The motion and its forces are only those within the cell. By the forces that set off that motion, the phonons' mean energy is 65 meV, and so the Huang–Rhys factor is 13. That makes the band 0.54 eV wide at half its height in the cold, and 0.59 eV at 300 K. The two states' parabolas cross 0.79 eV up, which is the classical barrier to capture without light. Any error in HSE06's gap passes into these energies.", "At a charge of +4 at least one starting structure didn't settle, or moved atoms too far out for this cell, and is left out. Where Ce has a partly filled d or f shell, its levels are less sure, since r²SCAN misplaces such a shell. Spin–orbit coupling is left out, though it is strong in the f shell of Ce.", "These further numbers aren't settled. Another state at a charge of +4 isn't counted, since a rearrangement reached the far half of the cell. A state at a charge of +1 isn't counted, since a carrier might trap itself more deeply. If they are counted, then by r²SCAN's own states, at +4, +3, +2, +1, 0, −1, −2, −3 and −4, (+4/+3) lies 0.01 eV above the valence-band top, (+3/0) lies 0.82 eV above the valence-band top and the metastable (+2/+1) lies 1.86 eV below the conduction-band bottom. At a charge of +1 the search for a trapped hole found one that is bound by 0.55 eV, but only 23% of it lies on its leading atom. The distortion that traps the hole costs 0.80 eV, so that its light would peak at 2.81 eV.", "The chemical potentials rest on energies at 0 K in r²SCAN, by our DFT code, of the elements, the host and any competing phases, each relaxed within its symmetry and searched for lower magnetic states in small cells. Those phases were picked from lists of known and predicted crystals by earlier calculations and learned potentials' estimates, so one may have been missed. Unmeasured cells that seem to be only the host with a little of the guest weren't counted.", "The formation energy depends only on the difference between the two chemical potentials, and other pairs may give the same.", "Only the nearest neighbours are listed, so longer bonds may be left out."], "on HSE06": ["The defect's levels aren't settled, since at a charge of +4 a rearrangement reached the far half of the cell. Started from the same rearrangement, the perfect supercell gains nothing that matters in PBEsol, so the rearrangement is the defect's own, and reaches too far for this cell. The study goes on without counting those runs of the defect, so none of the numbers below is settled.", "Our DFT code then relaxed the perfect cell and eleven of the defect's structures in HSE06, on the same lattice. The perfect cell's atoms moved by up to 0.02 Å, which gained 0.09 eV, and the defect's structures were given the same moves beforehand. The valence-band top and the gap of 4.20 eV are HSE06's by our DFT code for the crystal's own cell, whose atoms were relaxed likewise, but on a k-mesh and with its symmetry kept. That widened the gap by 0.03 eV.", "At each structure's end our DFT code searched for a lower electronic state, with the net spin free. The atoms were held in that search, so it can miss a state that is lower only once they have moved. At a charge of −2 the state that counts is that search's, with opposed moments and no net spin, and lies 1.32 eV below the state with no net spin from which the search began, which is part of its gain on relaxing. At a charge of −4 the state that counts is that search's, with opposed moments and no net spin, and lies 1.32 eV below the state with no net spin from which the search began, which is part of its gain on relaxing.", "At a charge of −3 the defect was also relaxed from the structure and spin that it has in DD-RSH-CAM, which gave the state that counts, whose gain on relaxing is from there.", "As the Fermi level rises through the gap, the defect's charge goes from +3 to 0, then −1, then −3. (+3/0) isn't settled: at a charge of +1, its electron might trap itself in so polar a crystal, and no distortion that would trap it was calculated. The charge of 0 may not be stable at all, since the state at a charge of +1 may lie lower. (0/−1) lies 1.93 eV above the valence-band top and 2.26 eV below the conduction-band bottom. (−1/−3) lies 3.95 eV above the valence-band top and 0.25 eV below the conduction-band bottom. It takes more than one electron at once (negative U), and there the charge −2 lies 0.17 eV higher.", "Counting from the valence-band top, the study from r²SCAN's energies, in HSE06's gap of 4.17 eV on r²SCAN's structure, has (+3/0) unsettled at 0.82 eV; (0/−1) at 2.42 eV.", "At a charge of 0, it has 4 O at 2.10 to 2.20 Å, where Te had 4 O at 1.87 to 2.12 Å, and lies 0.3 Å off the site. At a charge of −1, with one unpaired electron and 99% of the atoms' spin on one Ce, it has 6 O at 2.29 to 2.65 Å, where Te had 4 O at 1.87 to 2.12 Å, and lies 0.5 Å off the site. At a charge of +3, with one unpaired electron and 94% of the atoms' spin on two O, it has 8 O at 2.16 to 2.59 Å, where Te had 4 O at 1.87 to 2.12 Å, and lies 0.9 Å off the site, and 2 O atoms have moved 0.8 to 0.9 Å off their sites, and two O have formed a bond of 1.29 Å. At a charge of −3, with one unpaired electron and 75% of the atoms' spin on one Ce and two Te, it has 6 O at 2.32 to 2.56 Å, where Te had 4 O at 1.87 to 2.12 Å, and lies 0.5 Å off the site.", "The defect's own relaxation in HSE06 gained 0.12 eV at +4, 0.05 eV at +3, 0.04 eV at +2, 0.03 eV at 0, 0.01 eV at −1, 1.39 eV at −2, 0.07 eV at −3 and 1.36 eV at −4.", "At a charge of 0 the defect can capture an electron from the conduction-band bottom, which frees 2.26 eV. Its luminescence isn't settled, since its levels aren't, so these numbers are only for information. The atoms then move, by 3.1 amu^½ Å in mass-weighted distance, and give 1.25 eV to phonons, so the emission peaks at 1.01 eV. Of that relaxation, 0.37 eV is the correction for the cell's size, mostly for the ions' polarisation beyond it. The motion and its forces are only those within the cell. By the forces that set off that motion, the phonons' mean energy is 77 meV, and so the Huang–Rhys factor is 16. That makes the band 0.73 eV wide at half its height in the cold, and 0.77 eV at 300 K. The two states' parabolas cross 0.20 eV up, which is the classical barrier to capture without light. Any error in HSE06's gap passes into these energies.", "At a charge of +4 at least one starting structure didn't settle, or moved atoms too far out for this cell, and is left out. Where Ce has a partly filled d or f shell, its levels are less sure, since its starting structures and spins come from semilocal functionals, and a hybrid too can misplace such a shell. Spin–orbit coupling is left out, though it is strong in the f shell of Ce. That near the conduction-band bottom, and at so high a charge, (−1/−3) may not lie in the gap at all, given the error of the correction for the cell's size.", "These further numbers aren't settled. A state at a charge of +1 isn't counted, since a carrier is held only weakly or loosely, and a distortion that wasn't calculated might trap it. Another state at a charge of +4 isn't counted, since a rearrangement reached the far half of the cell before the hybrid's own relaxation. If they are counted, then by HSE06's own states, at +4, +3, +2, +1, 0, −1, −2, −3 and −4, (+3/0) lies 0.82 eV above the valence-band top, the metastable (+2/+1) lies 1.78 eV above the valence-band top, the uncounted state at a charge of +4 misses being stable by 0.24 eV and the uncounted state at a charge of +1 misses being stable by 1.42 eV.", "Only the nearest neighbours are listed, so longer bonds may be left out."], "on DD-RSH-CAM": ["The defect's levels aren't settled, since at a charge of +4 a rearrangement reached the far half of the cell. Started from the same rearrangement, the perfect supercell gains nothing that matters in PBEsol, so the rearrangement is the defect's own, and reaches too far for this cell. The study goes on without counting those runs of the defect, so none of the numbers below is settled.", "Our DFT code then relaxed the perfect cell and ten of the defect's structures in DD-RSH-CAM, on the same lattice. The perfect cell's atoms moved by up to 0.05 Å, which gained 0.74 eV, and the defect's structures were given the same moves beforehand. The valence-band top and the gap of 4.97 eV are DD-RSH-CAM's by our DFT code for the crystal's own cell, whose atoms were relaxed likewise, but on a k-mesh and with its symmetry kept. That widened the gap by 0.08 eV. DD-RSH-CAM's share of exact exchange falls from 100% at short range to 20% at long range, which is the inverse of the crystal's electronic permittivity, and is half way between at 0.4 Å.", "At each structure's end our DFT code searched for a lower electronic state, with the net spin free. The atoms were held in that search, so it can miss a state that is lower only once they have moved. For the states that count it found none more than 0.03 eV lower.", "Its levels in DD-RSH-CAM aren't settled, since not every run finished soundly.", "Counting from the valence-band top, the study from r²SCAN's energies, in HSE06's gap of 4.2 eV, has (+3/0) unsettled at 0.82 eV; (0/−1) at 2.42 eV. That puts (0/−1) 1.74 eV below HSE06's conduction-band bottom.", "These further numbers aren't settled. States at a charge of +4, −2 and −4 aren't counted, since in the hybrid even the atoms far from the defect moved a long way. A state at a charge of +4 isn't counted, since a rearrangement reached the far half of the cell before the hybrid's own relaxation. A state at a charge of +1 isn't counted, since a carrier is held only weakly or loosely, and a distortion that wasn't calculated might trap it. If they are counted, then by DD-RSH-CAM's own states, at +4, +3, +2, +1, 0, −1, −2, −3 and −4, (+3/0) lies 1.33 eV above the valence-band top, (0/−1) lies 2.28 eV above the valence-band top, (−1/−4) lies 0.78 eV below the conduction-band bottom, the uncounted state at a charge of +4 misses being stable by 0.13 eV, the uncounted state at a charge of +4 misses being stable by 0.88 eV, the uncounted state at a charge of −2 misses being stable by 0.43 eV and the uncounted state at a charge of +1 misses being stable by 1.35 eV."]}, "run_times": ["HSE06 single point, with a search for lower states, in our DFT code, 2 runs (48 atoms): 151 to 788 s each on 8 vCPUs (AMD EPYC, Intel Xeon).", "HSE06 relaxation, with a search for lower states, in our DFT code, 12 runs (48 atoms): 140 to 3,626 s each on 8 vCPUs (AMD EPYC, Intel Xeon).", "HSE06 band edges of the host in our DFT code (12 atoms): 13 s on 16 vCPUs (AMD EPYC).", "HSE06 relaxation of the host's own cell in our DFT code (12 atoms): 64 s on 8 vCPUs (Intel Xeon).", "HSE06 band edges of the host in our DFT code (12 atoms): 73 s on 8 vCPUs (Intel Xeon).", "DD-RSH-CAM single point, with a search for lower states, in our DFT code (48 atoms): 201 s on 8 vCPUs (AMD EPYC).", "DD-RSH-CAM relaxation, with a search for lower states, in our DFT code, 12 runs (48 atoms): 189 to 6,608 s each on 8 vCPUs (AMD EPYC, Intel Xeon).", "DD-RSH-CAM band edges of the host in our DFT code (12 atoms): 32 s on 16 vCPUs (AMD EPYC).", "DD-RSH-CAM relaxation of the host's own cell in our DFT code (12 atoms): 380 s on 8 vCPUs (Intel Xeon).", "DD-RSH-CAM band edges of the host in our DFT code (12 atoms): 66 s on 8 vCPUs (AMD EPYC)."]}